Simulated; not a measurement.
{"formula": "YNi4Au8", "space_group": "I4/mmm", "property": "Bader charges", "method": {"name": "r²SCAN, with Bader's analysis of the density", "program": "our DFT code", "known_error": "In our tests on over 100 crystals, our DFT code's and VASP's mean charges of an element differed by 0.01 e in the median, and by about 0.3 e at most, in perchlorates, where our DFT code's match a calculation with all the electrons."}, "notes": ["Sites are numbered by element in the order of the structure's list, and are given only where an element's atoms differ by 0.05 e or more.", "A Bader charge is not an oxidation state: in a salt it's usually smaller, and in an alloy it also counts how the atoms share the space.", "Our own script averages the atoms' charges, and gives any maximum of the density on a bond between two like atoms of a non-metal or metalloid to those atoms.", "Electrons between the atoms, as in an electride, count as an atom's unless the density has a maximum there.", "The values leave out spin–orbit coupling."], "caution": "The crystal's structure or ground state is in some doubt; see the notes after the results.", "structure": {"cell": {"a": 8.967, "c": 5.243}, "sites": [["Y", "2a", 0, 0, 0], ["Ni", "8f", 0.25, 0.25, 0.25], ["Au", "8i", 0.3312, 0, 0], ["Au", "8j", 0.28, 0.5, 0]], "relaxed_in": "r²SCAN", "starting_structure": "a calculated one from the Alexandria database"}, "values": {"mean_charges_e": {"Y": 1.96, "Ni": 0.24, "Au": -0.37}, "charges_of_unlike_sites_e": {"Au1": -0.34, "Au2": -0.39}, "mean_basin_volumes_Å3": {"Y": 14.4, "Ni": 11.1, "Au": 19.0}}, "ground_state": {"method": "r²SCAN", "program": "our DFT code", "energy_above_hull_meV_per_atom": 41, "magnetic_order": "antiferromagnetic", "kind_of_order_is_decided_in_this_method": false}, "notes_on_the_results": {"notes": ["The remaining notes are on the crystal's structure and ground state.", "The magnetic order is undecided, since the lowest states are too close to rank with confidence. Only some starts reach its moments, and DFT often gives such a metal moments that the real one lacks, so this one's may not be real."]}, "run_times": {"this_property": ["Our DFT code, r²SCAN single point with Bader charges (26 atoms, 324 k-points, spin-polarised): 15 min on 16 vCPUs (Intel Xeon)."]}}